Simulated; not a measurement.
{"film": "amorphous In–Zn oxide (In:Zn = 1:3)", "defect": "two H in an oxygen vacancy", "series": "Pairs of H in oxygen vacancies in amorphous In–Zn oxide (In:Zn = 1:3), from site to site", "method": "Plane-wave PAW DFT in our DFT code, at the one k-point (¼, ¼, ¼) and at the film's own fixed lattice. r²SCAN found the structures, with the middle of a smooth cutoff at 330 eV in the searches and then at 540 eV. HSE06, DD-PBE0 and HISS are single points at those structures, at 510 eV. DD-PBE0 has 1/ε∞ = 0.252 of exact exchange, by the film's calculated ε∞, and HISS is a double range-separated hybrid. An even number of electrons was relaxed without spin, and then tested for a lower magnetic state in r²SCAN, but in the hybrids only at saddles with a narrow gap. \"HSE06, relaxed\" is no single point, but has each structure converged again in HSE06. At each charge DFT relaxed starting structures about the site, and for a full shell that stayed there a learned potential proposed more. The lowest form at the site was taken, which needn't be the lowest in the cell. Where hops were searched, it then settled, step by step, into any lower minimum that it reaches with its electrons kept, either over less than 0.2 eV or, if that minimum is no hop away, by a way no higher than its lowest hop. Values are for the settled form unless they say otherwise. At charge 0 only forms with both H on metals were searched, and others may lie lower. At +2, which was searched less widely, the pair is H₂, or one H on metal with a hydroxyl near it. A formation energy has the Fermi level at the conduction edge, counts O from ½O₂ and H from ½H₂ at rest, and has Kumagai and Oba's correction for a charge's images. A level (q/q′) is the Fermi level at which those charges tie. Levels are counted from the same method's conduction edge in the perfect cell, with its atoms at rest, so a negative one is in the gap and a positive one in the band. That edge is at Γ, from a 2×2×2 mesh. Electrons that spread over more than a quarter of the atoms are the band's, and give no value. Atoms' shares and charges, lengths and harmonic wavenumbers are r²SCAN's. A free energy adds the ideal gas and three modes for each atom that comes or goes, and no other change in the film's vibrations or edges. To see whether the glass itself had relaxed, each full shell's form was undone, with any missing O put back in the best of up to 25 holes. A form one hop away wasn't, and may include such a gain. It's the end of one of the lowest few hops, and others may end lower. In, Ga and Zn count as bonded to O within 2.65, 2.35 and 2.5 Å, and to H within 2.45, 2.2 and 2.25. A bond to O is broken or made if it passes that by 0.15 Å on both sides. Coordinates are in Å from the O, the vacant site, the H or the middle of two H.", "film's_making": "The film is modelled by 7 cubic, periodic and stoichiometric cells of 153 atoms, with no surface and no hydrogen of their own. A learned potential cooled each from a melt, at 30 K/ps from 1,900 to 700 K, at no pressure. Most compositions were cooled more slowly, but those like this one then tend to crystallise. 3 more of this film's cells were dropped for beginning to crystallise. r²SCAN relaxed the cells to zero pressure, though a cube keeps a shear stress of about 1 GPa, and aged them: it put a vacancy (neutral, and +2) or a proton at each O, or a hydride beside each metal atom, relaxed, undid that and relaxed again, and kept any form that was over 0.04 eV lower with no O–O or metal–metal bond. A wider search can still find lower ones. A sputtered or ALD film isn't made so, and its structure may differ.", "known_errors": "At 34 sites r²SCAN's search was repeated with twice the effort and another seed. Of their 60 forms, 49 kept their energy within 0.05 eV. Seven came out lower, by up to 0.4 eV (about 30% of r²SCAN's gap), and four higher, by up to 0.75. Forms in five compositions were relaxed again in cells eight times as large, in r²SCAN at the lower cutoff and with no new search. Some bare vacancies then gave their electrons to the band, and fell by 0.4 to 1.5 eV (30% of r²SCAN's gap or more), so the small cell can hold forms that a film wouldn't. They were all three neutral ones whose filled level lay within 0.3 eV of the conduction edge, three of 13 from there to 0.7, and seven of nine at +1 within 0.6, but none of 13 deeper forms. With electrons kept at the defect, 39 levels moved by 0.05 eV (root mean square; 4% of that gap), and 81 formation energies by 0.06, but 20 others, in which more than five atoms move over 0.5 Å, by 0.18 (15%). At the same structures, 16 r²SCAN levels differed in VASP by 0.04 eV, and 40 formation energies by 0.07 (root mean squares; 3 and 5% of the gap). From each method's conduction edge, 29 levels lay on average 0.57 eV higher in r²SCAN than in the RPA with G₀W₀'s edge, and 0.40 higher in HSE06 (19 and 14% of G₀W₀'s gap). DD-PBE0's and HISS's differed from the RPA's by 2 and 5% of it (root mean squares), though their gaps are 17% wider.", "lab_check": "We found no measured thermodynamic level or formation energy of this defect in an amorphous film, so those and their trends with composition are unchecked. HSE06's gap of amorphous InGaZnO₄ is 21% under measured ones, and DD-PBE0's and HISS's are 8 to 9% over.", "cell": {"atoms": "In18 Zn54 O81", "side_Å": 12.35, "film's_density_g/cm³": 6.03}, "site": "cell 1, site 129 (In3Zn), an O that was chosen at random, apart from its cell's others", "that_O_in_the_perfect_film": {"its_metals_(and_how_many_O_each_has)": "Zn at 2.02 Å (4 O), In at 2.11 Å (5 O), In at 2.11 Å (6 O), In at 2.45 Å (6 O)", "Bader_charge_e": -1.28, "electron's_potential_energy_over_the_mean_at_O_eV": 0.07}, "cell's_gap_eV": {"r²SCAN": 0.95, "HSE06": 2.07, "DD-PBE0": 2.78, "HISS": 2.97, "HSE06, relaxed": 2.12}, "calculated_static_permittivity_in_the_correction": 13.3, "charges": [{"charge": "+2", "starting_structures": "31, of which 1 went to another place or bonding", "hydrogen_is": "one H on metal and a hydroxyl", "hydrogen": [{"nearest_O_Å": 2.537, "its_metals": "Zn at 1.76 Å (3 O), In at 1.85 Å (5 O)", "other_H_Å": 3.806, "Bader_charge_e": -0.45}, {"nearest_O_Å": 0.974, "next_O_Å": 2.11, "between_those_O_Å": 2.79, "nearest_O's_metals": "Zn at 2.08 Å (4 O), Zn at 2.09 Å (4 O), In at 2.32 Å (5 O)", "other_H_Å": 3.806, "Bader_charge_e": 0.59}], "from_the_chosen_site_Å": 2.33, "film's_change": {"furthest_move": "Zn by 1.15 Å", "move_over_0.5_Å": "3 Zn", "bonds_broken": "5 Zn–O", "bonds_made": "3 Zn–O"}, "atoms_within_3.5_Å_xyz": "O 0.42 0.69 0.78; In 0.58 -0.57 -1.16; H -1.27 -0.67 -1.25; H 1.27 0.67 1.25; Zn -0.25 2.20 -0.50; Zn -2.44 -0.43 0.05; O -1.54 -1.13 1.62; Zn 0.44 -1.91 1.66; Zn -0.90 0.53 2.38; O 0.75 1.50 -2.01; O 0.69 -2.55 -0.19; O -2.14 1.57 -0.45; O 2.65 -0.29 -1.18; O 2.19 -1.06 2.02; O 0.56 -1.53 -3.09", "H's_wavenumbers_cm⁻¹": [3551, 1497, 950, 909, 655, 651], "formation_energy_eV": {"r²SCAN": 1.88, "HSE06": 2.02, "DD-PBE0": 2.64, "HISS": 2.91, "HSE06, relaxed": 2.07}, "of_which_the_images'_correction_in_r²SCAN_eV": 0.4, "to_add_for_a_free_energy_eV": {"for its O, against 0.2 bar of O₂": {"100 °C": -0.38}, "for its H, against 0.05 bar of H₂": {"100 °C": 0.74}, "note": "Those two gases can't be in equilibrium together. In H₂, water sets a far lower potential for O, which wasn't calculated."}}, {"charge": "+1", "starting_structures": "2, of which 2 gave electrons to the conduction band", "no_form": "r²SCAN found none here, and the hybrids weren't tried."}, {"charge": "0", "starting_structures": "39, of which 2 went to another place or bonding", "hydrogen_is": "two H on metals", "hydrogen": [{"nearest_O_Å": 2.51, "its_metals": "Zn at 1.71 Å (3 O), In at 1.80 Å (5 O)", "other_H_Å": 2.092, "Bader_charge_e": -0.43}, {"nearest_O_Å": 2.468, "its_metals": "In at 1.77 Å (4 O), In at 2.08 Å (5 O)", "other_H_Å": 2.092, "Bader_charge_e": -0.43}], "from_the_chosen_site_Å": 0.27, "film's_change": {"furthest_move": "Zn by 1.10 Å", "move_over_0.5_Å": "2 Zn", "bonds_broken": "2 Zn–O", "bonds_made": "2 Zn–O"}, "atoms_within_3.5_Å_xyz": "H 0.19 -0.59 0.84; H -0.19 0.59 -0.84; In 1.87 -0.04 0.49; Zn -1.15 0.01 1.71; In -0.09 -0.50 -2.22; O -0.94 1.98 1.07; O 1.91 -1.09 -1.46; In -1.72 1.99 -0.92; O -1.30 -2.46 -0.32; O 2.06 1.98 -0.49; Zn 0.96 2.63 1.01; Zn -2.74 -1.07 -0.84; O -2.91 -0.48 1.04; O -2.20 0.36 -2.24; O 1.84 1.34 2.28; O 2.06 -2.20 1.44; O -0.23 -0.64 3.32; In 0.56 -3.34 0.56", "H's_wavenumbers_cm⁻¹": [1668, 1639, 1103, 887, 770, 485], "formation_energy_eV": {"r²SCAN": 4.15, "HSE06": 3.99, "DD-PBE0": 4.0, "HISS": 4.27, "HSE06, relaxed": 3.99}, "a_lower_form_one_hop_away": {"hop": "H moves among the metals", "barrier_in_r²SCAN_eV": 0.88, "formation_energy_eV": {"r²SCAN": 3.7, "HSE06": 3.53, "DD-PBE0": 3.52, "HISS": 3.67, "HSE06, relaxed": 3.52}}, "to_add_for_a_free_energy_eV": {"for its O, against 0.2 bar of O₂": {"100 °C": -0.38}, "for its H, against 0.05 bar of H₂": {"100 °C": 0.64}, "note": "Those two gases can't be in equilibrium together. In H₂, water sets a far lower potential for O, which wasn't calculated."}}], "level_(+2/0)_from_the_conduction_edge_eV": {"r²SCAN": 1.14, "HSE06": 0.99, "DD-PBE0": 0.68, "HISS": 0.68, "HSE06, relaxed": 0.96}, "that_level_with_the_lower_forms_one_hop_away_eV": {"r²SCAN": 0.91, "HSE06": 0.75, "DD-PBE0": 0.44, "HISS": 0.38, "HSE06, relaxed": 0.72}, "stable_charge_at_the_conduction_edge,_before_any_hop": {"r²SCAN": "+2", "HSE06": "+2", "DD-PBE0": "+2", "HISS": "+2", "HSE06, relaxed": "+2"}, "those_methods_agree_on_it": true, "formation_energy_of_this_site's_vacancy_with_no_H,_before_any_settling_elsewhere,_by_charge_eV": {"+2": {"r²SCAN": 2.19, "HSE06": 2.37, "DD-PBE0": 3.01, "HISS": 3.47, "HSE06, relaxed": 2.41}, "0": {"r²SCAN": 3.46, "HSE06": 3.29, "DD-PBE0": 3.34, "HISS": 3.92, "HSE06, relaxed": 3.28}}, "energy_of_filling_it_from_H₂,_for_each_H,_with_electrons_at_the_conduction_edge_eV": {"from charge 0 to 0": {"r²SCAN": 0.34, "HSE06": 0.35, "DD-PBE0": 0.33, "HISS": 0.17, "HSE06, relaxed": 0.36}, "from charge +2 to 0": {"r²SCAN": 0.98, "HSE06": 0.81, "DD-PBE0": 0.49, "HISS": 0.4, "HSE06, relaxed": 0.79}}, "note_on_the_runs": "A run of rough relaxations has up to four, with the time of all and the steps of the longest.", "run_times": ["rough r²SCAN relaxations of a search, in our DFT code, 24 runs (153 to 154 atoms): 38 to 471 s each on 8 vCPUs (AMD EPYC).", "relaxations with a learned potential, and not DFT, 2 runs (154 atoms): 6 to 7 s each on one shared H100.", "r²SCAN relaxation and single point, in our DFT code, 4 runs (153 to 154 atoms): 187 to 320 s each on 8 vCPUs (AMD EPYC, Intel Xeon).", "single points in HSE06, DD-PBE0, HISS, with the search for lower states, in our DFT code, 3 runs (153 to 154 atoms): 34 to 46 s each on one H200.", "HSE06 relaxation and single point, in our DFT code, 3 runs (153 to 154 atoms): 18 to 22 s each on one H200.", "r²SCAN force constants by finite differences, in our DFT code, 3 runs (153 to 154 atoms): 203 to 555 s each on 8 vCPUs (AMD EPYC, Intel Xeon).", "the molecule O₂ in each method, in our DFT code (2 atoms): 72 s on one H200.", "the molecule H₂ in each method, in our DFT code (2 atoms): 55 s on one H200.", "r²SCAN relaxation and single point, in our DFT code (153 atoms): 15 s on one H200.", "single points in r²SCAN, HSE06, DD-PBE0, HISS, with the search for lower states, in our DFT code (153 atoms): 107 s on one H200.", "single points in HSE06, with the search for lower states, in our DFT code (153 atoms): 33 s on one H200."]}